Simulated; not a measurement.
{"subject": "Diffusion of one Ga adatom on Re(0001)", "series": ["Adatoms on Re(0001), in which the adatom changes", "Ga adatoms on metals' close-packed faces, in which the substrate's metal changes"], "substrate": "The cell has Re₆₄ and one adatom, in 11.01 × 11.01 Å at 60°, and is 22.2 Å high. It was cut from the hcp crystal (a = 2.752 Å in r²SCAN+rVV10, and r²SCAN+rVV10's c/a of 1.618), with close-packed rows along x, and its lowest 32 atoms are held. The clean slab was relaxed in each semilocal method, also from one random shake, which found nothing lower by over 0.02 eV. No other reconstruction was tried, whatever the real face does.", "method": {"r²SCAN+rVV10": "Plane-wave PAW in the DFT code, with a cutoff of 450 eV (the middle of a smooth one), 3 × 3 k-points centred on Γ, Gaussian smearing of 0.15 eV extrapolated to zero, and a dipole correction. Sites and saddles were run without spin, unless a test of each found a lower magnetic state. Each site and saddle is converged to 0.03 eV/Å on DFT's own forces, and each saddle's DFT curvature along its path is negative or nearly zero, unless a doubt says otherwise. Forces had an SCF tolerance of 1e-6 eV an atom, which is looser than the default. Each energy had the default, and the program's search for lower electronic states.", "PBEsol": "Converged in the same way at its own lattice constant (-0.0%), with a cutoff of 420 eV. Its points began at r²SCAN+rVV10's, and it had no search of its own for other sites or paths.", "RPBE": "Converged in the same way at its own lattice constant (+1.2%), with a cutoff of 420 eV. Its points began at r²SCAN+rVV10's, and it had no search of its own for other sites or paths.", "search": "The learned potential PET-MAD-S v1.6.0 and then PET-OMAD-S v1.0.0, corrected to this case's 17 r²SCAN+rVV10 points, proposed the structures. From 6 unlike places it found 2 sites and traced 2 paths between sites, and 4 exchanges with one surface atom, of which DFT followed the lowest if it came within about 0.6 eV of the hops. Every energy here is DFT's, but which sites a saddle joins, and the stability of each point in other directions, rest on that corrected potential. An exchange that DFT didn't follow can still end far below the adatom's lowest site.", "left_out": "The energies have no zero-point or thermal part, and no spin–orbit coupling. The cell is neutral, and the surface has no defects but those named."}, "known_errors": ["Against 87 measured barriers on flat faces, mostly of metals, r²SCAN+rVV10's median error is 26% (0.08 eV), more often too high than too low, which misses our mark of 20%. Between cases that share an adatom or a substrate and differ by over 0.1 eV, it has the right order in 169 of 186 pairs, with a mean error of 47% of the mean difference. The measurements have errors too, and those of different laboratories sometimes differ severalfold. On the 67 that all three have, the median errors are 25% in r²SCAN+rVV10, 26% in PBEsol and 19% in RPBE.", "Against 26 measured adsorption energies of metal atoms, nearly all on metals, r²SCAN+rVV10's median error is 26% (0.53 eV; always guessing the measured median gives 15%), and it binds too strongly in 21. That misses our mark of 10%.", "A harder search from other starts, begun on another potential, was made for 24 random cases of this sort. It changed none of 31 barriers by over 0.03 eV, and 2 more had a value in only one of the searches. Rearranged structures are only met by chance, and it met one over 0.1 eV below the usual search's lowest in 1 of those cases. In one its lowest site was 1.6 eV (20%) higher.", "In 15 random cases on flat metals, two more layers with a finer k-mesh and more vacuum changed barriers by a mean of 0.01 eV (2% of their mean size) and at most 0.03 eV, and adsorption energies by a mean of 0.04 eV (1% or less of their mean size) and at most 0.14 eV. In 1 case the larger cell gave no barrier. In one more the two cells' lowest sites were unlike structures, 2.8 eV apart.", "In 11 random cases on flat metals, a wider cell changed barriers by a mean of 0.01 eV (3% of their mean size) and at most 0.07 eV, and adsorption energies by a mean of 0.04 eV (1% of their mean size) and at most 0.11 eV. In one more the two cells' lowest sites were unlike structures, 1.1 eV apart."], "meanings": "An adsorption energy is from the clean slab and the free atom, and is negative where the atom binds. A barrier for hopping is the highest saddle on the lowest route that was found from the adatom's lowest site to a copy of it, less that site's energy. A structure counts as rearranged, and not as a site, if an atom of the slab has left its place, or if the adatom lies over 2 Å below where it would touch the slab from above (by covalent radii).", "energies_eV": {"barrier for hopping, in the easiest direction": {"r²SCAN+rVV10": 0.222, "PBEsol": 0.191, "RPBE": 0.166}, "adsorption energy": {"r²SCAN+rVV10": -3.759, "PBEsol": -3.748, "RPBE": -2.922}}, "agreement_between_methods": ["The barrier for hopping spans 0.056 eV among these 3 methods, or 29% of their mean size.", "The adsorption energy spans 0.837 eV among these 3 methods, or 24% of their mean size.", "They agree on the sign of each energy that more than one of them gives."], "rates_per_second": {"about": "At 25, 100, 250 and 400 °C, for crossing one copy of that saddle from the site that its barrier counts from, by transition-state theory with no tunnelling or recrossing. Every method takes r²SCAN+rVV10's prefactors, which treat the adatom alone, on a held slab, as a quantum harmonic oscillator. The prefactors haven't been checked against measurements, and an error of 0.1 eV in a barrier changes a rate 49-fold at 25 °C and 5.6-fold at 400 °C.", "hopping, in the easiest direction": {"prefactor": "2.6e12, 2.5e12, 2.5e12, 2.5e12 (from vibrations of 2.8, 2.8 and 5.4 THz at the site, and 3.2 and 5.1 THz across the saddle)", "note": "The barrier is under 3 kT from 400 °C in RPBE. The motion is then no longer by separate hops, and the rate is only a scale.", "r²SCAN+rVV10": "4.5e8, 2.6e9, 1.8e10, 5.5e10", "PBEsol": "1.5e9, 6.7e9, 3.7e10, 9.4e10", "RPBE": "4.0e9, 1.5e10, 6.4e10, 1.4e11", "fastest_over_slowest": "8.8, 5.7, 3.5, 2.6"}}, "routes_in_r²SCAN+rVV10": {"barrier for hopping, in the easiest direction": "Routes of this height span the whole plane. On the corrected potential one of them has 2 moves, of 1.6 and 1.6 Å, and advances by (2.8, 0.0) Å."}, "sites_and_saddles_in_r²SCAN+rVV10": {"lowest site": {"place": "an fcc hollow (above no atom of the second layer)", "nearest_neighbours_A": "3 Re at 2.57", "height_over_the_clean_slab's_outermost_atom_A": 2.01, "most_displaced_atom_of_the_slab": "Re, by 0.09 Å", "adatom's_Bader_charge_e": 0.17, "adatom's_Hirshfeld_moment_muB": 0.0, "change_in_the_work_function_eV": -0.27, "atoms_around_the_adatom_A": "Ga 0.00 0.00 0.00; Re 0.00 -1.66 -1.96; Re 1.44 0.83 -1.96; Re -1.44 0.83 -1.96; Re -2.74 -1.58 -2.02; Re 2.74 -1.58 -2.02; Re 0.00 3.17 -2.02"}, "saddle of the hop": {"energy_over_the_lowest_site_eV": 0.222, "place": "0.3 Å from a bridge", "nearest_neighbours_A": "2 Re at 2.53, 1 Re at 2.91", "height_over_the_clean_slab's_outermost_atom_A": 2.07, "most_displaced_atom_of_the_slab": "Re, by 0.08 Å", "adatom's_Bader_charge_e": 0.2, "adatom's_Hirshfeld_moment_muB": 0.0, "change_in_the_work_function_eV": -0.26, "adatom's_rough_share_of_the_motion_along_the_path": 0.97, "atoms_around_the_adatom_A": "Ga 0.00 0.00 0.00; Re -0.99 -1.10 -2.04; Re 0.46 1.41 -2.04; Re 1.79 -1.03 -2.04; Re -2.32 1.34 -2.05; Re 0.42 -3.42 -2.07; Re 3.17 1.35 -2.07; Re 0.41 -0.24 -4.11"}, "other site 1": {"energy_over_the_lowest_site_eV": 0.195, "place": "an hcp hollow (above an atom of the second layer)", "nearest_neighbours_A": "3 Re at 2.60", "height_over_the_clean_slab's_outermost_atom_A": 2.06, "most_displaced_atom_of_the_slab": "Re, by 0.06 Å", "adatom's_Bader_charge_e": 0.18, "adatom's_Hirshfeld_moment_muB": 0.0, "change_in_the_work_function_eV": -0.25, "atoms_around_the_adatom_A": "Ga 0.00 0.00 0.00; Re -1.42 -0.82 -2.02; Re 1.42 -0.82 -2.02; Re 0.00 1.64 -2.02; Re 0.00 -3.17 -2.05; Re -2.74 1.58 -2.05; Re 2.74 1.58 -2.05; Re 0.00 0.00 -4.09"}}, "clean_surface": {"work_function_eV": {"r²SCAN+rVV10": 5.11, "PBEsol": 5.07, "RPBE": 4.8}, "top_layer's_d_band_centre_from_the_Fermi_level_eV": {"r²SCAN+rVV10": {"Re": -0.39}}}, "free_atom": {"moment_muB": {"r²SCAN+rVV10": 1.0, "PBEsol": 1.0, "RPBE": 1.0}}, "run_times": ["r²SCAN+rVV10 relaxation of a bulk metal in the DFT code (2 atoms): 15 s on 8 vCPUs (AMD EPYC).", "r²SCAN+rVV10 relaxation of a clean slab (64 atoms): 492 s on 16 vCPUs (AMD EPYC).", "search for sites and paths on the learned potential PET-MAD-S v1.6.0 (65 atoms): 157 s on 8 vCPUs (Intel Xeon).", "r²SCAN+rVV10 single points that steer the search in the DFT code, 2 runs (65 atoms): 10 to 27 s each on one H100.", "search for sites and paths on the learned potential PET-OMAD-S v1.0.0, corrected to the DFT points so far, 2 runs (65 atoms): 83 to 157 s each on 8 vCPUs (AMD EPYC, Intel Xeon).", "r²SCAN+rVV10 points that settle a minimum, and its search for lower states, in the DFT code, 2 runs (65 atoms): 45 to 47 s each on one H100.", "r²SCAN+rVV10 points that settle a saddle, and its search for lower states, in the DFT code (65 atoms): 43 s on one H100.", "r²SCAN+rVV10 single point of a clean slab, with the search for lower states, in the DFT code (64 atoms): 367 s on 16 vCPUs (AMD EPYC).", "r²SCAN+rVV10 states of a free atom in the DFT code (1 atoms): 423 s on 8 vCPUs (Intel Xeon).", "r²SCAN+rVV10 single points for the adatom's vibrations in the DFT code, 2 runs (65 atoms): 23 to 24 s each on one H100.", "PBEsol relaxation of a bulk metal in the DFT code (2 atoms): 9 s on 8 vCPUs (AMD EPYC).", "PBEsol relaxation of a clean slab, 2 runs (64 atoms): 19 to 189 s each on 16 vCPUs (AMD EPYC).", "PBEsol single point of a clean slab, with the search for lower states, in the DFT code (64 atoms): 184 s on 16 vCPUs (AMD EPYC).", "PBEsol states of a free atom in the DFT code (1 atoms): 41 s on 8 vCPUs (AMD EPYC).", "PBEsol points that settle a minimum, and its search for lower states, in the DFT code, 2 runs (65 atoms): 51 to 52 s each on one H100.", "PBEsol points that settle a saddle, and its search for lower states, in the DFT code (65 atoms): 39 s on one H100.", "RPBE relaxation of a bulk metal in the DFT code (2 atoms): 8 s on 8 vCPUs (AMD EPYC).", "RPBE relaxation of a clean slab, 2 runs (64 atoms): 14 to 177 s each on 16 vCPUs (AMD EPYC).", "RPBE single point of a clean slab, with the search for lower states, in the DFT code (64 atoms): 188 s on 16 vCPUs (AMD EPYC).", "RPBE states of a free atom in the DFT code (1 atoms): 42 s on 8 vCPUs (AMD EPYC).", "RPBE points that settle a minimum, and its search for lower states, in the DFT code, 2 runs (65 atoms): 22 to 30 s each on one H100.", "RPBE points that settle a saddle, and its search for lower states, in the DFT code (65 atoms): 34 s on one H100."]}